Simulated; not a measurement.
{"formula": "C11H15NO2", "space_group": "P2_1", "property": "relaxed structure and formation energy", "method": {"name": "r²SCAN+rVV10", "program": "dft", "known_error": "On molecular and organic crystals with hydrogen in our tests, none with a Hubbard U, it put 14 formation energies 0.1 eV per atom below their measured enthalpies, and made volumes 5% too small, on average. Its competing phases and elements may have used any of our builds. Put on one zero, their energies agreed within 0.13 meV per atom in nine of ten, but about one magnetic run in fifty ended in another state."}, "notes": ["The hull is built from a list of measured and predicted phases of these elements, in the same method. Most of those were relaxed by a learned potential and then loosely by DFT, which in a few left the potential's cell as it was.", "The formation energy leaves out zero-point energy, which matters with so much hydrogen.", "The cohesive energy is relative to free atoms, and not to free molecules.", "An organic compound can lie far above the hull and still keep, since its bonds change only over high barriers.", "The groups are judged by their atoms' distances, and leave out bonds to metals.", "A label such as C1 counts that element's sites, in the structure's order.", "The formation energy is relative to graphite, H₂ molecules, O₂ molecules and N₂ molecules.", "Our list of phases has no other structure of this formula, so none was compared.", "In a crystal of molecules, the gap in r²SCAN+rVV10 was typically 35 to 45% narrower than by G₀W₀ in our tests."], "structure": {"cell": {"a": 5.877, "b": 8.014, "c": 10.04, "beta": 97.16}, "sites": [["C", "2a", 0.031, -0.0071, 0.4388], ["C", "2a", 0.0574, 0.8484, 0.7912], ["C", "2a", 0.1151, 0.1326, 0.3553], ["C", "2a", 0.2155, 0.4566, 0.6285], ["C", "2a", 0.2194, 0.0922, 0.9249], ["C", "2a", 0.2394, 0.9803, 0.8199], ["C", "2a", 0.2576, 0.5906, 0.7379], ["C", "2a", 0.378, 0.2194, 0.9545], ["C", "2a", 0.4206, 0, 0.7444], ["C", "2a", 0.4213, 0.6287, 0.2273], ["C", "2a", 0.4409, 0.7376, 0.1218], ["H", "2a", 0.0169, 0.0383, 0.5406], ["H", "2a", 0.0318, 0.7858, 0.8863], ["H", "2a", 0.1049, 0.4105, 0.2438], ["H", "2a", 0.0765, 0.0785, 0.9831], ["H", "2a", 0.1888, 0.0773, 0.2692], ["H", "2a", 0.1689, 0.7986, 0.5314], ["H", "2a", 0.2226, 0.3313, 0.6722], ["H", "2a", 0.2425, 0.2141, 0.4106], ["H", "2a", 0.2161, 0.5416, 0.8347], ["H", "2a", 0.2868, 0.6464, 0.2906], ["H", "2a", 0.3188, 0.8384, 0.1003], ["H", "2a", 0.361, 0.3054, 0.0362], ["H", "2a", 0.4343, 0.6351, 0.7523], ["H", "2a", 0.4393, 0.9167, 0.6617], ["H", "2a", 0.5153, 0.4216, 0.56], ["O", "2a", 0.1816, 0.8546, 0.4441], ["O", "2a", 0.3658, 0.4707, 0.5289], ["N", "2a", 0.0958, 0.7244, 0.6905]], "relaxed_in": "r²SCAN+rVV10", "before_relaxation": {"source": "a measured one from the Crystallography Open Database", "space_group": "P2_1", "cell": {"a": 6.024, "b": 8.103, "c": 10.398, "beta": 96.02}, "sites": [["C", "2a", 0.0286, 0, 0.4344], ["C", "2a", 0.0566, 0.8519, 0.788], ["C", "2a", 0.1112, 0.1388, 0.3533], ["C", "2a", 0.2077, 0.463, 0.6302], ["C", "2a", 0.2231, 0.0833, 0.9225], ["C", "2a", 0.2361, 0.9791, 0.817], ["C", "2a", 0.25, 0.5968, 0.7333], ["C", "2a", 0.3766, 0.2074, 0.9518], ["C", "2a", 0.4109, 0.0033, 0.7422], ["C", "2a", 0.434, 0.6275, 0.2289], ["C", "2a", 0.45, 0.7291, 0.124], ["H", "2a", 0.0187, 0.0402, 0.5226], ["H", "2a", 0.0373, 0.7936, 0.8676], ["H", "2a", 0.0822, 0.409, 0.2385], ["H", "2a", 0.108, 0.0688, 0.9744], ["H", "2a", 0.1797, 0.0956, 0.2799], ["H", "2a", 0.1834, 0.8201, 0.5094], ["H", "2a", 0.213, 0.3534, 0.6702], ["H", "2a", 0.218, 0.2082, 0.4044], ["H", "2a", 0.2195, 0.5561, 0.8174], ["H", "2a", 0.3186, 0.6424, 0.2805], ["H", "2a", 0.3449, 0.8117, 0.1042], ["H", "2a", 0.3637, 0.2763, 0.0221], ["H", "2a", 0.4032, 0.6353, 0.7389], ["H", "2a", 0.4242, 0.935, 0.6715], ["H", "2a", 0.4802, 0.4384, 0.5628], ["O", "2a", 0.1787, 0.8652, 0.4386], ["O", "2a", 0.3566, 0.4714, 0.5331], ["N", "2a", 0.0935, 0.7296, 0.6887]]}}, "values": {"formation_energy_eV_per_atom": -0.196, "energy_above_hull_meV_per_atom": 166, "cohesive_energy_eV_per_atom": 4.69, "band_gap_eV": 4.29, "gap_is_direct": false, "least_direct_gap_eV": 4.35, "density_g_per_cm3": 1.37, "volume_Å3_per_atom": 8.09, "magnetic_order": "none", "covalent_groups_of_non_metals_per_formula_unit": {"C11H15NO2": 1}, "dimensions_of_bonding": 0, "is_polar": true, "nearest_neighbours_Å": {"H–O": 0.98, "C–H": 1.08, "C–C": 1.39, "C–N": 1.46}, "neighbours": {"C1 and C4": "1 H at 1.09 to 1.10 Å, 1 O at 1.41 to 1.42 Å and 2 C at 1.52 to 1.55 Å", "C2, C3 and C7": "2 H at 1.09 to 1.11 Å (106 to 109° apart), 1 N at 1.46 to 1.47 Å and 1 C at 1.51 to 1.53 Å (N–C–C 103 to 116°)", "C5, C8, C9, C10 and C11": "1 H at 1.08 to 1.09 Å and 2 C at 1.39 to 1.40 Å (C–C–C 120 to 121°)", "C6": "3 C (1 at 1.39, 1 at 1.40 and 1 at 1.51 Å)", "H1, H2, H3, H4, H5, H7, H8, H9, H10, H11, H12, H13 and H14": "1 C at 1.08 to 1.11 Å", "H6": "1 O at 1.00 Å, facing 1 N at 1.81 Å (O–H···N 168°)", "H15": "1 O at 0.98 Å, facing 1 O at 1.87 Å (O–H···O 159°)", "O1 and O2": "1 H at 0.98 to 1.00 Å and 1 C at 1.41 to 1.42 Å", "N": "3 C (2 at 1.46 and 1 at 1.47 Å)"}, "lowest_mixture_of_other_formulas": [{"formula": "CH4", "space_group": "I-43m", "share_of_atoms": 0.345, "formation_energy_eV_per_atom": -0.258, "structure_is_from": "the Materials Project"}, {"formula": "C", "share_of_atoms": 0.31}, {"formula": "NH3·H2O", "space_group": "Pbca", "share_of_atoms": 0.241, "formation_energy_eV_per_atom": -0.675}, {"formula": "H2O", "space_group": "R-3", "share_of_atoms": 0.103, "formation_energy_eV_per_atom": -1.067, "structure_is_from": "the Materials Project"}], "energy_above_that_mixture_meV_per_atom": 166}, "measured": ["Measured at an unlisted temperature: a = 6.024 Å, b = 8.103 Å, c = 10.398 Å and β = 96.02° (Lu et al., Acta Crystallographica E, 2010; COD 2225615). The relaxed volume is 7.0% smaller. In the measured cell, the relaxed fractional coordinates put every atom but H within 0.12 Å of its measured place, and every H within 0.31 Å. A measured place of H is often rough, above all where it was found with X-rays, which hardly see H and put it too near the atom that it is bonded to."], "notes_on_the_results": {"notes": ["DFT reaches this structure both by itself and after a learned potential has taken the relaxation's first steps. No distortion of lower symmetry was looked for, except any that an order of spins or orbitals brings, so the crystal may be unstable against one.", "Its volume ends 7% smaller than in the measured structure from which it began. The calculation leaves out thermal and zero-point expansion.", "The strongest bonds, judged by their lengths, form separate C₁₁H₁₅O₂N groups, and the shortest contact between those is H–N at 1.81 Å. Between atoms other than H it is O–N at 2.79 Å.", "No moments survive from a start with parallel spins.", "The band gap is indirect, from Γ to the zone-boundary point k = (0.5, 0, 0). The least direct gap lies at the zone-boundary point k = (0.5, 0, −0.5). Here k is in the reciprocal axes of the conventional cell."]}, "run_times": {"relaxation_and_ground_state": ["The learned potential PET-MAD, first guess at the structure, which DFT may not use (58 atoms): 34 s on 4 vCPUs (Intel Xeon).", "r²SCAN+rVV10 single point, 2 runs (58 atoms, 24 k-points, spin-polarised): 21 to 29 s each on 16 vCPUs (Intel Xeon).", "r²SCAN+rVV10 relaxation, 3 runs (58 atoms): from 18 s (90 k-points, 2 steps) to 38 s (24 k-points, 15 steps) on 16 vCPUs, summing to 78 s.", "r²SCAN+rVV10 single point with band energies, 3 runs (58 atoms, 24 k-points): from 7 s (bands at 20 k-points) to 26 s (bands at 36 k-points) on 16 vCPUs, summing to 45 s.", "Together these used 48 vCPU-minutes."]}}